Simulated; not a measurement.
{"formula": "Sc2Pt9Ag", "space_group": "P4/mmm", "property": "electric field gradients and quadrupole couplings", "method": {"name": "r²SCAN", "program": "dft", "known_error": "These runs use's own PAW data, which differ from the ground state's."}, "notes": ["The gradients are for atoms at rest. Vzz is the tensor's principal value of largest size. A coupling is the size of eQVzz/h, for the isotope's tabulated quadrupole moment Q (Stone, IAEA, INDC(NDS)-0833, 2021). A site's number counts its element's sites in the structure's order.", "Spin–orbit coupling is left out, which can move the gradients at and beside Pt. In our tests it moved some heavy elements' by next to nothing, and Bi's in Bi₂Se₃ by over half."], "caution": "Some of these results are doubtful; see the notes after them.", "values": {"sites": {"Sc": {"Vzz_1e21_V_per_m2": -0.32, "asymmetry": 0.0, "isotope": "45Sc", "quadrupole_coupling_size_MHz": 1.72, "highest_NQR_line_MHz": 0.368}, "Pt1": {"Vzz_1e21_V_per_m2": 2.38, "asymmetry": 0.0, "Vzz_axis": "along c"}, "Pt2": {"Vzz_1e21_V_per_m2": 7.81, "asymmetry": 0.98}, "Pt3": {"Vzz_1e21_V_per_m2": -9.21, "asymmetry": 0.0, "Vzz_axis": "along c"}, "Pt4": {"Vzz_1e21_V_per_m2": 4.4, "asymmetry": 0.52, "Vzz_axis": "at right angles to c"}, "Ag": {"Vzz_1e21_V_per_m2": 1.65, "asymmetry": 0.0}}}, "structure": {"cell": {"a": 3.97, "c": 11.97}, "sites": [["Sc", "2g", 0, 0, 0.3315], ["Pt", "1c", 0.5, 0.5, 0], ["Pt", "2e", 0, 0.5, 0.5], ["Pt", "2h", 0.5, 0.5, 0.335], ["Pt", "4i", 0, 0.5, 0.1692], ["Ag", "1a", 0, 0, 0]], "relaxed_in": "r²SCAN", "starting_structure": "a calculated one from the Alexandria database"}, "ground_state": {"method": "r²SCAN", "program": "dft", "energy_above_hull_meV_per_atom": 22, "magnetic_order": "none"}, "notes_on_the_results": {"notes": ["By Löwdin's projections in the DFT code, Pt2's d orbitals hold 8.98 electrons, and dxy + dx²−y² − (dxz + dyz)/2 − dz² is −0.03, with z along the axis of Vzz; Pt3's d orbitals hold 8.98 electrons, and dxy + dx²−y² − (dxz + dyz)/2 − dz² is +0.07, with z along the axis of Vzz; Pt4's d orbitals hold 9.00 electrons, and dxy + dx²−y² − (dxz + dyz)/2 − dz² is −0.04, with z along the axis of Vzz. These counts move charge from anions to cations, so they compare only between sites with like neighbours, and to about 0.03 electron. A positive imbalance makes Vzz more positive, but uneven p orbitals, which aren't counted, often outweigh it.", "The gradient at Pt1, Pt2, Pt3 and Pt4 is what is left of large parts that cancel.", "At Sc and Ag, a coarser mesh of k-points may change the gradient by up to a quarter, or by 0.04 × 10²¹ V/m² where it is small.", "We haven't compared a gradient at Pt1, Pt2, Pt3 and Pt4 with measurement, so the known error doesn't cover it.", "Where the asymmetry is near 1, Vzz's sign and axis say little."]}, "run_times": {"this_property": ["r²SCAN single point with electric field gradients (12 atoms, 1,014 k-points): 48 s on 4 vCPUs (Intel Xeon).", "r²SCAN single point with electric field gradients on a coarser k-mesh as a check (12 atoms, 486 k-points): 51 s on 4 vCPUs (Intel Xeon).", "r²SCAN single point (12 atoms, 486 k-points): 50 s on 4 vCPUs (Intel Xeon).", "Together these used 9.9 vCPU-minutes."]}}